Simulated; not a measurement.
{"film": "amorphous In–Zn oxide (In:Zn = 1:2)", "defect": "one H in an oxygen vacancy", "method": "Plane-wave PAW DFT in VASP 6.6.1, with the potentials In_d, Ga_d_GW, Zn, O and H, at 450 eV, in a periodic amorphous cell of about 72 metal atoms, made self-consistent at the one k-point (¼, ¼, ¼). Each run begins with a rough one in PBEsol, which in a charged cell gives a BRMIX warning, as it starts from neutral atoms. Every run is a single point at a structure that r²SCAN relaxed in our DFT code, in a cell that a learned potential had quenched. A defect's structure is a minimum from a search about one site. It needn't be the lowest there, nor its charge the stable one. The cell has one defect for about 100 O, and a uniform background cancels any charge. Its O are matched to the perfect film's by the least movement, which also names any vacant site, and a distance from the defect is from the nearest of that site and its H. r²SCAN and LAK are meta-GGAs, and HSE06 is a screened hybrid. A shift is a core electron's binding energy, as XPS sees it, less its element's mean in the perfect cell. An initial-state shift has no hole, and is that of the depth of r²SCAN's 1s level, for the metals too. A shift with the hole comes from the cost in total energy of taking an electron from one atom's O 1s, In 3d, Ga 2p or Zn 2p shell and out of the cell, while the valence electrons relax, without spin, and the atoms and the other core electrons are held. That cost less the 1s level's depth is set against its mean over eight O, or two atoms of that metal, drawn at random from the perfect cell, and the difference is added to the initial-state shift. A defect's cell is aligned with the perfect one on the levels of the half of the atoms that lie furthest from the defect. The atoms described are any hydroxyl's O, the nearest metal to any H on metal and, where electrons are trapped, the nearby metal or pair of metals whose spheres gain most s electrons in r²SCAN. Beside an H, those must also match the metals that hold the electrons in our DFT code. If that leaves no O or no metal, the most changed one is added, which is that within 4 Å whose 1s level the defect moves most, up or down. In, Ga and Zn count as bonded to O within 2.65, 2.35 and 2.5 Å, and to H within 2.45, 2.2 and 2.25, and H to O within 1.3.", "film's_making": "The film is modelled by 7 cubic, periodic and stoichiometric cells of 156 atoms, with no surface and no hydrogen of their own. A learned potential cooled each from a melt, at 10 K/ps from 1,900 to 700 K, at no pressure. 1 more of this film's cells was dropped for beginning to crystallise. r²SCAN relaxed the cells to zero pressure, though a cube keeps a shear stress of about 1 GPa, and aged them: it put a vacancy (neutral, and +2) or a proton at each O, or a hydride beside each metal atom, relaxed, undid that and relaxed again, and kept any form that was over 0.04 eV lower with no O–O or metal–metal bond. A wider search can still find lower ones. A sputtered or ALD film isn't made so, and its structure may differ.", "known_errors": "An initial-state shift can have the wrong sign beside a defect: in our first 450 or so defects, r²SCAN's hole added 0.4 to 1.0 eV at a hydroxyl, and took 0.3 to 1.0 eV from a metal with trapped electrons, 0.2 ± 0.1 from a hydride's metal and 0.1 ± 0.2 from an O beside a vacancy. Beside a charged defect that was alone, with no free carriers, the shifts would be roughly 0.2 eV higher for each positive charge and lower for each negative one, which can be 100% of them, and that isn't added. The few drawn atoms leave the zero of the shifts with a hole unsure by about 0.04 eV, or 8% of a shift of 0.5 eV. In five defects' cells, a cutoff of 600 eV or four k-points moved r²SCAN's shifts by at most 0.01 eV, or 2% of their mean size. Between gases, such shifts were within about 5% of those of PySCF with all electrons, though each metal had only two or three gases. No larger cell was tried, and no second code has repeated a film.", "lab_check": "Against hydroxyls' measured O 1s shifts in eight crystalline hydroxides and oxyhydroxides, r²SCAN's were 14% (0.16 eV) off on average, mostly too small, which passes our bar of 25%. LAK's and HSE06's were 12% off. In amorphous InGaZnO₄, ZnGa₂O₄ and ZnAl₂O₄, seven separations of O 1s from a metal's line, less the same in that metal's own oxide, were 92% (0.23 eV) off in r²SCAN, which misses that bar, though the sources themselves scatter by 0.1 to 0.3 eV. The shifts of metal–metal bonds in GaSe and InSe had the right sign and were 33% too small, but are too few for a test. No shift at a vacancy or a hydride was checked.", "series": "XPS shifts: single H atoms in oxygen vacancies in amorphous In–Zn oxide (In:Zn = 1:2)", "cell": {"name": "cell 3, site 136", "atoms_with_no_defect": "In24 Zn48 O84", "side_Å": 12.44, "film's_density_g/cm³": 6.17}, "charge": "+1", "hydrogen_is": "H on metal", "metals_about_the_vacant_site_in_the_perfect_film": "In2Zn2", "atoms_within_4_Å_of_the_defect_or_described_below,_by_their_numbers_in_this_cell,_xyz_in_Å": "the vacant site: 0.00 0.24 0.23; H 155: 0.00 0.00 0.00; Zn 36: -0.04 0.69 -1.59; In 20: 0.48 -1.83 0.45; In 16: 0.92 1.43 1.81; O 93: 1.73 -0.69 1.76; O 123: 0.82 2.68 -0.09; Zn 67: -2.37 1.57 0.51; O 151: -1.23 1.90 2.03; O 82: -1.60 1.89 -1.32; O 140: -1.57 -2.28 -0.11; O 103: -0.30 -0.91 -2.77; O 149: 1.82 0.94 -2.28; Zn 27: -3.08 -1.03 -0.42; O 111: 1.03 -2.85 -1.28; O 81: -3.24 0.00 1.23; Zn 58: 2.60 2.18 -0.83; O 95: 2.98 1.82 1.11; Zn 46: 1.73 -1.27 -2.82; Zn 38: -0.67 3.59 -1.01; O 74: 3.53 -0.88 -0.79; In 19: -0.93 -2.91 -2.26; O 83: 0.80 0.84 3.93; In 23: 3.88 -0.13 1.11", "about_this_form": ["The film doesn't go back once this defect is undone, so its changes include a lasting rearrangement."], "atoms": [{"line": "O 1s of atom 95", "is": "the most changed O within 4 Å", "neighbours_(and_how_many_O_each_metal_has)": "Zn at 2.01 Å (4 O), Zn at 2.01 Å (5 O), In at 2.14 Å (6 O), In at 2.22 Å (6 O)", "from_the_defect_Å": 3.49, "in_the_perfect_film": "Zn at 1.96 Å (4 O), Zn at 2.09 Å (4 O), In at 2.19 Å (6 O), In at 2.21 Å (6 O)", "moved_from_there_Å": 0.13, "initial-state_shift_in_r²SCAN_eV": -0.2, "of_which_the_change_from_the_perfect_film_eV": -0.35, "shift_with_the_hole_eV": {"r²SCAN": -0.24, "LAK": -0.23, "HSE06": -0.24}}, {"line": "Zn 2p of atom 36", "is": "the nearest metal to an H on metal", "neighbours": "O at 1.99, 2.00 and 2.00 Å; H at 1.74 Å; nearest metal Zn at 2.91 Å", "from_the_defect_Å": 1.74, "in_the_perfect_film": "O at 1.97, 1.99, 1.99 and 2.00 Å; nearest metal Zn at 2.86 Å", "moved_from_there_Å": 0.13, "initial-state_shift_in_r²SCAN_eV": 0.43, "of_which_the_change_from_the_perfect_film_eV": 0.36, "shift_with_the_hole_eV": {"r²SCAN": 0.21, "LAK": 0.18, "HSE06": 0.22}}], "other_atoms_within_4_Å": {"columns": "the atom (and its neighbours), its distance from the defect in Å, its initial-state shift in r²SCAN, and the change in that from the perfect film, in eV", "rows": ["In 20 (4 O and 1 H, was 5 O) 1.95 0.41 0.16", "In 16 (6 O) 2.18 0.31 0.10", "O 93 (In4) 2.49 0.09 0.18", "O 123 (In2Zn2) 2.59 -0.18 -0.22", "Zn 67 (4 O) 2.73 0.08 0.07", "O 151 (InZn3) 2.74 0.17 0.21", "O 82 (InZn3) 2.76 0.27 -0.13", "O 140 (In2Zn2) 2.77 0.25 0.03", "O 103 (InZn3) 2.93 -0.14 -0.07", "O 149 (InZn4) 3.07 -0.27 -0.16", "Zn 27 (4 O) 3.27 0.03 -0.05", "O 111 (In2Zn2) 3.29 0.00 0.00", "O 81 (Zn4) 3.40 -0.23 -0.06", "Zn 58 (5 O, was 4 O) 3.41 -0.19 -0.09", "Zn 46 (5 O) 3.55 -0.21 0.03", "Zn 38 (4 O) 3.63 -0.14 0.03", "O 74 (InZn2) 3.72 -0.38 -0.07", "In 19 (6 O) 3.80 -0.01 0.04", "O 83 (In2Zn2) 3.84 0.40 -0.19", "In 23 (6 O) 4.00 -0.38 -0.03"]}, "initial-state_shifts_in_r²SCAN_of_the_cell's_83_O": {"mean_change_from_the_perfect_film_of_the_12_within_4_Å_eV": -0.07, "greatest_eV": {"here": 0.6, "at_the_same_sites_in_the_perfect_film": 0.63}, "number_over_+0.8_eV": {"here": 0, "at_the_same_sites_in_the_perfect_film": 0}}, "rough_addition_to_the_shifts_beside_the_defect_if_it_were_alone,_with_no_background_or_free_carriers,_as_a_point_charge_in_the_film's_calculated_static_permittivity_eV": 0.19, "mean_seconds_for_one_hole_on_16_vCPUs,_with_the_last_two_starting_from_r²SCAN's_orbitals": {"the start in PBEsol": 208, "r²SCAN": 424, "LAK": 374, "HSE06": 2030}, "run_times": ["r²SCAN ground state, with core levels and field gradients, in VASP, 2 runs (156 atoms): 632 to 729 s each on 16 vCPUs (AMD EPYC, Intel Xeon).", "single points with a core hole in r²SCAN, then LAK, then HSE06, in VASP, 2 runs (156 atoms): 2,864 to 3,212 s each on 16 vCPUs (AMD EPYC).", "LAK ground state, with core levels and field gradients, in VASP (156 atoms): 580 s on 16 vCPUs (Intel Xeon).", "HSE06 ground state, with core levels and field gradients, in VASP (156 atoms): 1,443 s on 16 vCPUs (Intel Xeon)."]}